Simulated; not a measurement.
{"material": "HfS₂ on Mo₀.₇₅W₀.₂₅Se₂", "family": "stacked monolayers of transition-metal dichalcogenides", "design": {"first": "Mo0.75W0.25Se2", "second": "HfS2"}, "what": "The band offsets of one monolayer on another. The barrier for an electron is the second sheet's conduction edge less the first's, and for a hole the first's valence edge less the second's. Where a sheet's two faces are of different elements, the one named last faces the other sheet. A polar sheet's free structure may be given either way up. No sheet's stability was tested. Structures are Cartesian, in Å.", "method": "Each free sheet is relaxed in r²SCAN+rVV10 within its structure type, after a rough relaxation in PBEsol. Its band edges against the vacuum are HSE06's, with r²SCAN's shift by spin–orbit coupling. A slightly strained common cell, relaxed in r²SCAN+rVV10, adds the dipole that joining makes. It stands for a twisted or incommensurate stack, on which the spacing and binding depend. The sheets' mixing of states and screening of each other are left out, as are excitons, and an alloy is one ordered cell. All is in VASP, without spin polarisation.", "check_against_measurements": {"summary": "Five measured barriers for electrons, all between dichalcogenides of Mo, W or Pt, were missed by 0.07 eV on average, and the difference between two that share a sheet by 0.13 eV, against 0.29 for predicting no change. Three are differences of excitons' energies that neglect their binding, so are probably too small (Baranowski 2017, Catanzaro 2023, Zhao 2024), one is converted from a valence offset (Li 2021, with Goryca 2019's gaps), and the only one from tunnelling spectra was missed by 0.26 eV (Zhang 2025). No polar sheet, no sheet of Zr, Hf or Pd, and no gap or binding energy was checked.", "properties": {"barrier for electrons": {"bar": "missed, with only five measured junctions and four independent changes, where it asks for six of each (their error in a change was 0.13 eV, against 0.29 for predicting none)", "least_change_taken_as_resolved": "0.3 eV"}}, "failed": {"barrier for holes": "an error in a change of 1.12 eV, against a bar of 0.35 and 1.07 for predicting no change, mostly through three doubtful measurements among nine"}}, "first": {"name": "Mo0.75W0.25Se2", "formula": "Mo3WSe8", "structure_type": "trigonal prisms, with the metals ordered in a 2×2 cell", "edges_against_the_facing_vacuum_eV": {"r2SCAN": {"valence": -5.492, "conduction": -3.923}, "HSE06": {"valence": -5.688, "conduction": -3.773}, "HSE06_with_spin_orbit_shift": {"valence": -5.556, "conduction": -3.78}}, "edges_in_this_cell's_zone": ["K", "K"], "gap_eV": 1.776, "least_direct_gap_eV": 1.776, "vacuum_rise_from_far_to_facing_side_eV": -0.0, "before_relaxing": {"symbols": ["Se", "Mo", "Se", "Se", "Mo", "Se", "Se", "Mo", "Se", "Se", "W", "Se"], "cell": [[6.7072, 0.0, 0.0], [-3.3536, 5.808606, 0.0], [0.0, 0.0, 17.349461]], "positions": [[-0.0, 1.936202, 7.0], [0.0, 0.0, 8.674731], [-0.0, 1.936202, 10.349461], [-1.6768, 4.840505, 7.0], [-1.6768, 2.904303, 8.674731], [-1.6768, 4.840505, 10.349461], [3.3536, 1.936202, 7.0], [3.3536, 0.0, 8.674731], [3.3536, 1.936202, 10.349461], [1.6768, 4.840505, 7.0], [1.6768, 2.904303, 8.674731], [1.6768, 4.840505, 10.349461]]}, "relaxed": {"symbols": ["Se", "Mo", "Se", "Se", "Mo", "Se", "Se", "Mo", "Se", "Se", "W", "Se"], "cell": [[6.615529, 0.0, 0.0], [-3.307764, 5.729216, 0.0], [0.0, 0.0, 17.323961]], "positions": [[0.001049, 1.910344, 7.00189], [-3.303195, 5.726578, 8.661981], [0.001049, 1.910344, 10.322072], [-1.653882, 4.774347, 7.0], [-1.653882, 2.869885, 8.661981], [-1.653882, 4.774347, 10.323961], [3.306716, 1.910344, 7.00189], [-0.00457, 5.726578, 8.661981], [3.306716, 1.910344, 10.322072], [1.653882, 4.773136, 7.00189], [1.653882, 2.864608, 8.661981], [1.653882, 4.773136, 10.322072]]}}, "second": {"name": "HfS2", "formula": "HfS2", "structure_type": "octahedra, like CdI₂", "edges_against_the_facing_vacuum_eV": {"r2SCAN": {"valence": -6.692, "conduction": -5.065}, "HSE06": {"valence": -6.999, "conduction": -4.911}, "HSE06_with_spin_orbit_shift": {"valence": -6.925, "conduction": -4.918}}, "edges_in_this_cell's_zone": ["Γ", "M"], "gap_eV": 2.007, "least_direct_gap_eV": 2.883, "vacuum_rise_from_far_to_facing_side_eV": 0.0, "before_relaxing": {"symbols": ["S", "Hf", "S"], "cell": [[3.6465, 0.0, 0.0], [-1.82325, 3.157962, 0.0], [0.0, 0.0, 16.877623]], "positions": [[-0.0, 2.105308, 7.0], [0.0, 0.0, 8.438812], [1.82325, 1.052654, 9.877623]]}, "relaxed": {"symbols": ["S", "Hf", "S"], "cell": [[3.628752, 0.0, 0.0], [-1.814376, 3.142591, 0.0], [0.0, 0.0, 16.875097]], "positions": [[-0.0, 2.095061, 7.0], [-0.0, 0.0, 8.437548], [1.814376, 1.04753, 9.875097]]}}, "alignment": "type II, with electrons in HfS₂ and holes in Mo₀.₇₅W₀.₂₅Se₂, 0.70 eV apart", "barriers_from_first_into_second_eV": {"electron": -1.078, "hole": 1.309}, "stack": {"principal_strains": [[-0.0056, -0.0056], [0.0056, 0.0056]], "spacing_A": 3.442, "rigid_binding_meV_per_A2": 15.59, "rise_of_second_sheet_by_the_dipole_eV": 0.06, "before_relaxing": {"symbols": ["Se", "Mo", "Se", "Se", "Mo", "Se", "Se", "Mo", "Se", "Se", "W", "Se", "Se", "Mo", "Se", "Se", "Mo", "Se", "Se", "Mo", "Se", "Se", "W", "Se", "Se", "Mo", "Se", "Se", "Mo", "Se", "Se", "Mo", "Se", "Se", "W", "Se", "Se", "Mo", "Se", "Se", "Mo", "Se", "Se", "Mo", "Se", "Se", "W", "Se", "S", "Hf", "S", "S", "Hf", "S", "S", "Hf", "S", "S", "Hf", "S", "S", "Hf", "S", "S", "Hf", "S", "S", "Hf", "S", "S", "Hf", "S", "S", "Hf", "S", "S", "Hf", "S", "S", "Hf", "S", "S", "Hf", "S", "S", "Hf", "S"], "cell": [[13.157561, 0.0, 0.0], [-6.578781, 11.394782, 0.0], [0.0, 0.0, 23.538058]], "positions": [[0.001043, 1.899732, 7.00189], [-3.284847, 5.694767, 8.661981], [0.001043, 1.899732, 10.322072], [-1.644695, 4.747826, 7.0], [-1.644695, 2.853943, 8.661981], [-1.644695, 4.747826, 10.323961], [3.288347, 1.899732, 7.00189], [-0.004545, 5.694767, 8.661981], [3.288347, 1.899732, 10.322072], [1.644694, 4.746622, 7.00189], [1.644695, 2.848695, 8.661981], [1.644694, 4.746622, 10.322072], [-3.288347, 7.597123, 7.00189], [-6.574237, 11.392158, 8.661981], [-3.288347, 7.597123, 10.322072], [-4.934086, 10.445217, 7.0], [-4.934085, 8.551334, 8.661981], [-4.934086, 10.445217, 10.323961], [-0.001043, 7.597123, 7.00189], [-3.293936, 11.392158, 8.661981], [-0.001043, 7.597123, 10.322072], [-1.644696, 10.444013, 7.00189], [-1.644696, 8.546086, 8.661981], [-1.644696, 10.444013, 10.322072], [6.579823, 1.899732, 7.00189], [3.293934, 5.694767, 8.661981], [6.579823, 1.899732, 10.322072], [4.934085, 4.747826, 7.0], [4.934085, 2.853943, 8.661981], [4.934085, 4.747826, 10.323961], [9.867128, 1.899732, 7.00189], [6.574235, 5.694767, 8.661981], [9.867128, 1.899732, 10.322072], [8.223475, 4.746622, 7.00189], [8.223475, 2.848695, 8.661981], [8.223475, 4.746622, 10.322072], [3.290433, 7.597123, 7.00189], [0.004543, 11.392158, 8.661981], [3.290433, 7.597123, 10.322072], [1.644695, 10.445217, 7.0], [1.644695, 8.551334, 8.661981], [1.644695, 10.445217, 10.323961], [6.577737, 7.597123, 7.00189], [3.284845, 11.392158, 8.661981], [6.577737, 7.597123, 10.322072], [4.934084, 10.444013, 7.00189], [4.934085, 8.546086, 8.661981], [4.934084, 10.444013, 10.322072], [9.41908, 1.338695, 16.538058], [10.93726, 2.799565, 15.10051], [8.913021, 3.383913, 13.662961], [6.88878, 3.96826, 16.538058], [8.40696, 5.42913, 15.10051], [6.38272, 6.013478, 13.662961], [5.87666, 0.462174, 16.538058], [7.39484, 1.923043, 15.10051], [5.3706, 2.507391, 13.662961], [4.35848, 6.597825, 16.538058], [5.87666, 8.058695, 15.10051], [3.85242, 8.643043, 13.662961], [3.34636, 3.091739, 16.538058], [4.86454, 4.552608, 15.10051], [2.8403, 5.136956, 13.662961], [-4.244541, 10.980434, 16.538058], [3.85242, 1.046522, 15.10051], [1.82818, 1.63087, 13.662961], [1.82818, 9.22739, 16.538058], [3.34636, 10.68826, 15.10051], [1.32212, 11.272608, 13.662961], [0.81606, 5.721304, 16.538058], [2.33424, 7.182173, 15.10051], [0.31, 7.766521, 13.662961], [-0.19606, 2.215217, 16.538058], [1.32212, 3.676087, 15.10051], [-0.70212, 4.260435, 13.662961], [5.3706, 10.103912, 16.538058], [0.31, 0.17, 15.10051], [11.443321, 0.754348, 13.662961], [-1.714241, 8.350869, 16.538058], [-0.19606, 9.811738, 15.10051], [-2.2203, 10.396086, 13.662961], [10.4312, 4.844782, 16.538058], [-1.20818, 6.305652, 15.10051], [-3.23242, 6.89, 13.662961], [7.9009, 7.474347, 16.538058], [-3.73848, 8.935217, 15.10051], [7.39484, 9.519565, 13.662961]]}, "relaxed": {"symbols": ["Se", "Mo", "Se", "Se", "Mo", "Se", "Se", "Mo", "Se", "Se", "W", "Se", "Se", "Mo", "Se", "Se", "Mo", "Se", "Se", "Mo", "Se", "Se", "W", "Se", "Se", "Mo", "Se", "Se", "Mo", "Se", "Se", "Mo", "Se", "Se", "W", "Se", "Se", "Mo", "Se", "Se", "Mo", "Se", "Se", "Mo", "Se", "Se", "W", "Se", "S", "Hf", "S", "S", "Hf", "S", "S", "Hf", "S", "S", "Hf", "S", "S", "Hf", "S", "S", "Hf", "S", "S", "Hf", "S", "S", "Hf", "S", "S", "Hf", "S", "S", "Hf", "S", "S", "Hf", "S", "S", "Hf", "S", "S", "Hf", "S"], "cell": [[13.157561, 0.0, 0.0], [-6.578781, 11.394782, 0.0], [0.0, 0.0, 23.638015]], "positions": [[0.000261, 1.899379, 7.002817], [-3.285987, 5.695525, 8.668828], [8.7e-05, 1.900275, 10.340147], [-1.644849, 4.747739, 7.000188], [-1.645048, 2.853796, 8.670798], [-1.648225, 4.749722, 10.337737], [3.289176, 1.899351, 7.00268], [-0.005313, 5.693931, 8.668053], [3.291318, 1.899957, 10.337969], [1.644584, 4.747295, 7.002368], [1.644563, 2.848063, 8.669973], [1.642138, 4.746367, 10.336919], [-3.289202, 7.59688, 7.001734], [-6.574375, 11.392556, 8.671189], [-3.289496, 7.600354, 10.331803], [-4.934152, 10.445391, 7.000371], [-4.934665, 8.552383, 8.669176], [-4.931674, 10.447618, 10.339322], [-0.000231, 7.596557, 7.001434], [-3.293225, 11.392894, 8.668976], [-0.002167, 7.595577, 10.32856], [-1.644701, 10.444989, 7.001658], [-1.644802, 8.546472, 8.665756], [-1.641576, 10.445096, 10.33061], [6.579198, 1.899469, 7.002421], [3.293499, 5.693791, 8.670008], [6.581697, 1.898756, 10.337704], [4.934086, 4.747826, 7.000589], [4.93485, 2.853957, 8.670406], [4.933748, 4.747273, 10.342742], [9.867977, 1.899239, 7.002845], [6.573856, 5.695128, 8.670662], [9.867275, 1.898853, 10.339084], [8.223318, 4.747462, 7.002544], [8.224084, 2.849082, 8.669834], [8.222182, 4.749208, 10.338646], [3.28976, 7.596666, 7.00231], [0.005766, 11.392383, 8.668127], [3.288394, 7.593621, 10.336341], [1.644859, 10.445204, 7.0], [1.64498, 8.550241, 8.667639], [1.645985, 10.4417, 10.335661], [6.578487, 7.596719, 7.002697], [3.285541, 11.39184, 8.67035], [6.578163, 7.597758, 10.338524], [4.934089, 10.444834, 7.002755], [4.93383, 8.545593, 8.669796], [4.934533, 10.442949, 10.339782], [9.420145, 1.340128, 16.637746], [10.937387, 2.79951, 15.207571], [8.912899, 3.381211, 13.776214], [6.88763, 3.967865, 16.63658], [8.406515, 5.429672, 15.207502], [6.383346, 6.012599, 13.774802], [5.875728, 0.462245, 16.638015], [7.395497, 1.92336, 15.207937], [5.368252, 2.509546, 13.776815], [4.359235, 6.597563, 16.637913], [5.876187, 8.05878, 15.20744], [3.853674, 8.646501, 13.777424], [3.347602, 3.091671, 16.637716], [4.864879, 4.552585, 15.2073], [2.842563, 5.137941, 13.777429], [-4.245264, 10.980857, 16.637455], [3.852951, 1.046708, 15.207786], [1.825297, 1.630367, 13.775721], [1.828662, 9.226586, 16.637428], [3.346633, 10.688268, 15.207926], [1.320721, 11.275724, 13.78062], [0.815318, 5.72108, 16.637351], [2.334035, 7.181163, 15.208219], [0.310966, 7.767737, 13.785351], [-0.196414, 2.213902, 16.63782], [1.322034, 3.675322, 15.207892], [-0.698128, 4.259959, 13.779059], [5.370278, 10.103784, 16.637801], [0.309621, 0.170026, 15.207415], [11.443716, 0.755601, 13.775357], [-1.713742, 8.351138, 16.636495], [-0.195484, 9.811767, 15.208839], [-2.222511, 10.395359, 13.783316], [-2.726011, 4.843894, 16.63694], [-1.208744, 6.305573, 15.208539], [-3.232166, 6.887776, 13.781697], [7.901193, 7.473308, 16.637395], [-3.738822, 8.935996, 15.208431], [7.393893, 9.517431, 13.777393]]}}, "run_times": ["r²SCAN+rVV10 relaxation of a free sheet in VASP, on 5×5 k-points (12 atoms): 1,054 s on 16 vCPUs (AMD EPYC).", "r²SCAN and HSE06 bands of a free sheet in VASP, on 6×6 k-points (12 atoms): 244 s on 60 vCPUs (AMD EPYC).", "r²SCAN bands of a free sheet with spin–orbit coupling in VASP, on 6×6 k-points (12 atoms): 216 s on 60 vCPUs (AMD EPYC).", "r²SCAN+rVV10 relaxation of a free sheet in VASP, on 9×9 k-points (3 atoms): 265 s on 16 vCPUs (Intel Xeon).", "r²SCAN and HSE06 bands of a free sheet in VASP, on 18×18 k-points (3 atoms): 206 s on 16 vCPUs (Intel Xeon).", "r²SCAN bands of a free sheet with spin–orbit coupling in VASP, on 36×36 k-points (3 atoms): 525 s on 16 vCPUs (AMD EPYC).", "r²SCAN+rVV10 search for the stack's spacing in VASP, on 2×2 k-points (87 atoms): 2,659 s on 60 vCPUs (Intel Xeon).", "r²SCAN+rVV10 relaxation of the stack in VASP, on 2×2 k-points (87 atoms): 2,621 s on 60 vCPUs (Intel Xeon).", "r²SCAN+rVV10 energy and dipole of the stack in VASP, on 2×2 k-points (87 atoms): 1,003 s on 60 vCPUs (AMD EPYC).", "r²SCAN+rVV10 energy and dipole of the stack's lower sheet in VASP, on 2×2 k-points (48 atoms): 1,277 s on 60 vCPUs (Intel Xeon).", "r²SCAN+rVV10 energy and dipole of the stack's upper sheet in VASP, on 2×2 k-points (39 atoms): 867 s on 60 vCPUs (Intel Xeon)."]}